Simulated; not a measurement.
{"formula": "LuBO3", "space_group": "R-3c", "property": "lattice thermal conductivity", "of": {"temperature_K": 600}, "method": {"name": "the phonons' Boltzmann equation with three-phonon, four-phonon and isotope scattering, and wave-like tunnelling between branches, on forces from r²SCAN", "program": "The DFT code, phono3py 4.13 and FourPhonon 1.3, with our own scripts for the force constants", "known_error": "In our test of r²SCAN near 300 K on 44 crystals that are bonded in three dimensions, it lay typically 13% above single crystals' measured values and 50% above polycrystals', and one in ten was off by a factor of 2."}, "notes": ["The conductivity is a mean over directions, for the perfect lattice as it is at 0 K, whether or not that survives to this temperature.", "The force constants were fitted to the forces in 96 randomly displaced supercells, with Born charges found by perturbation theory with r²SCAN.", "The strongest bonds set the cubic forces' share, which says little of a loosely held atom.", "The carriers' medians are weighted by the heat that each mode carries, and that of the free path needn't be the product of the other two. These medians follow whichever modes still carry the heat, so more scattering can raise them.", "Branches are counted from the lowest at each wavevector.", "The phonons' mesh has 1,089 wavevectors, and a listed mode's share of the heat is that of all its equivalent wavevectors together. The modes nearest Γ also stand for the longer waves that the mesh misses, so their shares, and those of the lowest frequencies, depend on the mesh.", "Tunnelling between branches is in the conductivity, and is left out of the shares of the heat and of the medians.", "Wavevectors q are in the reciprocal axes of the conventional cell.", "The remaining notes are on the crystal's structure and ground state.", "A real form can lie above another if it is made at high pressure or temperature. DFT can also misrank two forms, as r²SCAN puts rutile above anatase, and hcp Co above bcc.", "The gap in r²SCAN is typically 20 to 30% too narrow, by our tests."], "caution": "The crystal's structure or ground state is in some doubt; see the notes after the results.", "structure": {"cell": {"a": 4.915, "c": 16.156}, "sites": [["Lu", "6b", 0, 0, 0], ["B", "6a", 0, 0, 0.25], ["O", "18e", 0.2804, 0, 0.25]], "relaxed_in": "r²SCAN", "starting_structure": "a measured one from the Crystallography Open Database"}, "values": {"conductivity_W_per_m_K": 4.4, "conductivity_by_axis_W_per_m_K": {"a": 4.3, "b": 4.3, "c": 4.5}, "isotopically_pure_conductivity_W_per_m_K": 4.5, "conductivity_in_100_nm_grains_W_per_m_K": 3.2, "conductivity_by_axis_within_one_100_nm_grain_W_per_m_K": {"a": 3.3, "b": 3.3, "c": 2.9}, "frequency_below_which_heat_is_carried_in_100_nm_grains_cm-1": {"50%": 78, "90%": 238}, "percent_of_heat_by_the_lowest_three_branches_in_100_nm_grains": 66, "lattice_thermal_diffusivity_mm2_per_s": 1.4, "isochoric_heat_capacity_MJ_per_m3_K": 3.14, "heat_carriers": {"median_free_path_nm": 23, "median_speed_km_per_s": 2.7, "median_lifetime_ps": 7.1, "percent_of_heat_capacity_that_carries_half_the_heat": 0.77}, "frequency_below_which_heat_is_carried_cm-1": {"50%": 61, "90%": 169}, "percent_of_heat_by_frequency_cm-1": {"0 to 50": 41, "50 to 100": 33, "100 to 150": 14, "150 to 200": 3, "200 to 250": 2, "250 to 300": 0, "300 to 350": 1, "350 to 400": 1, "over 400": 4}, "percent_of_heat_by_branch": {"1": 23, "2": 23, "3": 29, "4": 5, "5": 7, "6": 2, "7 to 30": 11}, "modes_that_carry_the_most_heat": [{"branch": 3, "at": "q = (0, 0, 1/3)", "equivalent_wavevectors": 2, "frequency_cm-1": 35, "speed_km_per_s": 5.0, "lifetime_ps": 100, "percent_of_heat": 8.0}, {"branch": 3, "at": "q = (1/11, 0, 0)", "equivalent_wavevectors": 6, "frequency_cm-1": 47, "speed_km_per_s": 6.4, "lifetime_ps": 18, "percent_of_heat": 6.7}, {"branch": 2, "at": "q = (1/11, 0, 0)", "equivalent_wavevectors": 6, "frequency_cm-1": 25, "speed_km_per_s": 3.5, "lifetime_ps": 40, "percent_of_heat": 4.4}, {"branch": 2, "at": "q = (1/11, 0, 1/3)", "equivalent_wavevectors": 6, "frequency_cm-1": 27, "speed_km_per_s": 2.5, "lifetime_ps": 59, "percent_of_heat": 3.0}, {"branch": 1, "at": "q = (0, 1/11, 1/3)", "equivalent_wavevectors": 6, "frequency_cm-1": 29, "speed_km_per_s": 3.0, "lifetime_ps": 42, "percent_of_heat": 2.9}, {"branch": 3, "at": "q = (0, 1/11, 1/3)", "equivalent_wavevectors": 6, "frequency_cm-1": 55, "speed_km_per_s": 5.3, "lifetime_ps": 12, "percent_of_heat": 2.6}, {"branch": 1, "at": "q = (1/11, 0, 0)", "equivalent_wavevectors": 6, "frequency_cm-1": 22, "speed_km_per_s": 3.2, "lifetime_ps": 24, "percent_of_heat": 2.2}, {"branch": 3, "at": "q = (1/11, 0, 1/3)", "equivalent_wavevectors": 6, "frequency_cm-1": 62, "speed_km_per_s": 5.8, "lifetime_ps": 7.5, "percent_of_heat": 2.0}], "heat_capacity_weighted_anharmonic_linewidth_percent_of_frequency": 3.5, "cubic_forces_at_classical_thermal_displacements_percent_of_harmonic": 20, "four_phonon_percent_of_heat_carrying_phonons_scattering": 10, "tunnelling_percent_of_conductivity": 8}, "ground_state": {"method": "r²SCAN", "program": "dft", "energy_above_hull_meV_per_atom": 13, "magnetic_order": "none"}, "notes_on_the_results": {"notes": ["The conductivity would be 11% higher without four-phonon scattering, and 1% higher in the relaxation-time approximation.", "Our own correction for the longest sound waves, which phono3py's mesh samples poorly, gives 14% of the conductivity.", "The grains' walls are taken to scatter every phonon. The conductivity in grains includes 0.34 W/(m K) of tunnelling, which was calculated again with the walls' scattering added to the modes' widths. The values by axis within one grain include tunnelling.", "Tunnelling isn't calculated again for the mean values without four-phonon scattering and with one isotope of each element, but is held at 0.34 W/(m K).", "By the fitted force constants, the lowest optical mode at Γ is 104 cm⁻¹, moving the atoms mostly perpendicular to c, with 72% of its kinetic energy on Lu and 27% on O; and the lowest mode of the waves that double the cell, at q = (0, 1/2, 1), is 45 cm⁻¹, moving the atoms mostly perpendicular to c, with 90% of its kinetic energy on Lu. A mode can be low because its atoms are heavy, so these shares needn't show which atom is held most loosely.", "A separate calculation of its harmonic spectrum, by frozen waves, found no imaginary mode at its own wavevectors.", "The remaining notes are on the crystal's structure and ground state.", "The crystal lies 13 meV per atom above another structure of this formula, one built by analogy with a form of ErBO₃, in space group C2/c."]}, "run_times": {"this_property": ["Drawing of randomly displaced supercells: 1 s on 4 vCPUs (AMD EPYC).", "r²SCAN single point, 98 runs: from 5 s (30 atoms, 2×2×2 k-mesh) to 43 s (50 atoms, 12 k-points) on 4 vCPUs, summing to 25 min.", "r²SCAN single point (30 atoms, 12 k-points): 7 s on 16 vCPUs (AMD EPYC).", "r²SCAN single point (50 atoms, 6 k-points): 3 s on one H100 GPU.", "r²SCAN DFPT permittivity and Born charges with their ground state (10 atoms, 108 k-points, further k-points of its own for the field's response): 17 s on 4 vCPUs (Intel Xeon Platinum 8488C).", "phono3py and FourPhonon, phonon Boltzmann transport with three-phonon scattering and randomly sampled four-phonon processes, after a fit of force constants to given forces (10 atoms, 1,089 three-phonon q-points): 4.1 min on 16 vCPUs (AMD EPYC).", "Together these used 2.8 vCPU-hours and 3 s of an H100."]}}